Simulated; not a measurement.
{"step": "CH3N(CH3)CHC(CH3)O* → CH3N(CH)CH3* + CH3CO*", "face": "δ-Ni₂Si(100)", "about": "Part of a network of reactions for the thermal atomic layer deposition of Ni2Si on itself. The slab was cut from the crystal at rev-vdW-DF2's lattice (a = 5.016, b = 3.715, c = 7.040 Å), and is 6.9 Å thick, with its lowest 44% of atoms held and Ni outermost. In rev-vdW-DF2 it had the lowest surface energy, by only 1 to 3%, of 57 endings of 9 low-index faces that aren't polar, each in its smallest cell, at chemical potentials midway between those of the film's equilibria with its two neighbouring solids. In rev-vdW-DF2's tests of this slab with Cl, CO and an adatom, a finer k-mesh than the energies' moved an energy of adsorption by up to 0.007 eV (0.5%), a wider cell (where the site was the same) by 0.009 eV (0.7%), and more held layers by 0.07 eV (5.0%), where the percentages are of those energies' mean size. The film is taken to be this form of the crystal, though it may grow in another, or be amorphous.", "method": "Plane-wave PAW DFT in our DFT code. rev-vdW-DF2 made the structures and vibrations, from starts that learned potentials proposed, and r²SCAN+rVV10, optB88-vdW and RPBE are single points on those structures. optB88-vdW is close kin to rev-vdW-DF2, so their agreement shows little, and RPBE has no dispersion, so it binds large fragments too weakly. A star marks what is adsorbed. Each fragment is alone in its cell on a clean face, where a film that grows is crowded and rough. Energies are electronic, with no zero-point energy unless they say so. The slab is Ni48Si24, with its lowest 32 atoms held, in a cell of 1.05 nm² by 25 Å, with a dipole correction. Its k-mesh is 2×2 shifted for structures and 3×3 for energies, which are extrapolated from a Gaussian smearing of 0.2 eV. Each energy had a search for lower electronic states. rev-vdW-DF2's also tested for a magnet, and the other methods have spin only where it found one. Wavenumbers are with the slab held still, so by the reduced mass the stretch of a bond to one of its atoms is too low, by up to about half where that atom is much the lighter. Reactants and products are each at their lowest found, and apart, from runs that aren't among those timed here. Atoms count as bonded within 1.22 times the sum of their covalent radii plus 0.1 Å, and hollows of different stacking aren't told apart.", "search": "The learned potential PET-MAD began 18 scans and 40 guesses with the bonds half made, and refined the lowest, which it also tried at 24 other places. Another learned potential climbed from 32 copies of the lowest tops. DFT tried 4 of the lowest paths, and a lower one may exist. Moves between sites and conformers are taken to be faster than the step. One calculator jumped between all these structures, which is the likely cause of any warning on its trajectory's energy.", "known_errors": ["Against 15 barriers of small molecules on Ru, Rh, Ir and NiAl, derived from measurements (three are those of functionals that match molecular beams, one of them RPBE), the mean absolute error was 0.41 eV (46% of the mean size) in rev-vdW-DF2, 0.50 (55%) in r²SCAN+rVV10, 0.35 (39%) in optB88-vdW and 0.16 (18%) in RPBE. On average rev-vdW-DF2 put the 7 from the gas 0.56 eV (77%) too low, the 5 splittings on the surface 0.29 eV (31%) too low and the 3 recombinations 0.28 eV (22%) too high. In rev-vdW-DF2, 29 differences between them of over 0.2 eV (0.87 on average) were 58% off, and 86% had the right sign. So rev-vdW-DF2 missed our pass mark (0.2 eV and 25%, with differences under 50% off and 85% right in sign). RPBE met it. Trends between faces are barely tested. No measured case had a halogen, a precursor or a large ligand, or was on Mo or a silicide.", "A random 162 steps were searched again on PET-MAD alone, about three times as hard and from another seed. In rev-vdW-DF2 its top was over 0.1 eV lower (about 14% of a typical barrier) in 24, and that much higher in 11. Only 10 of the lower ones were converged saddles that lead to the products, and those were at most 0.5 eV lower.", "As a test of the program alone, VASP made r²SCAN+rVV10 single points on the same structures for 1099 steps of smaller fragments without spin. Its barriers differed from our DFT code's by a mean 0.004 eV (0.6% of their mean size), and by at most 0.03."], "outcome": "The top is a saddle that was converged on DFT's forces, with a negative curvature along its mode. DFT relaxations from its two sides gave the structures before and after it. Those could stop at 0.05 eV/Å, so either may be a shelf and no true minimum.", "top_above_the_reactants_eV": {"rev-vdW-DF2": 1.29, "r²SCAN+rVV10": 1.38, "optB88-vdW": 1.35, "RPBE": 1.03, "range": "0.35 eV, 28% of their mean size (0.09 eV without RPBE)"}, "reaction_energy_eV": {"rev-vdW-DF2": 0.61, "r²SCAN+rVV10": 0.64, "optB88-vdW": 0.61, "RPBE": 0.0, "range": "0.64 eV, 138% of their mean size (0.03 eV without RPBE)", "signs": "too near zero to tell"}, "rates": {"about": "By transition-state theory, at kT/h over the highest in free energy of the top and the two sides, with no tunnelling, diffusion or count of equivalent paths. Where two fragments meet, a constant is per site, and is to be multiplied by both coverages. The adsorbate's atoms vibrate harmonically on a rigid slab, with imaginary modes and those under 50 cm⁻¹ raised to that, which understates the entropy of what is loosely bound.", "°C": [200, 300, 400], "forward": {"rev-vdW-DF2_zero_point_change_to_the_top_eV": -0.11, "rev-vdW-DF2_prefactor_over_the_top_at_300_°C_per_s": "2.3e+14", "log10_rate_constant_per_s": {"rev-vdW-DF2": [1.7, 4.0, 5.6], "r²SCAN+rVV10": [0.7, 3.2, 4.9], "optB88-vdW": [1.0, 3.4, 5.2], "RPBE": [4.4, 6.3, 7.6], "range": [3.7, 3.1, 2.7], "range_without_RPBE": [1.0, 0.8, 0.7]}}, "backward": {"rev-vdW-DF2_zero_point_change_to_the_top_eV": -0.01, "rev-vdW-DF2_prefactor_over_the_top_at_300_°C_per_s": "2.3e+11", "log10_rate_constant_per_s": {"rev-vdW-DF2": [4.3, 5.5, 6.4], "r²SCAN+rVV10": [3.6, 5.0, 5.9], "optB88-vdW": [3.6, 4.9, 5.9], "RPBE": [0.5, 2.4, 3.7], "range": [3.8, 3.1, 2.7], "range_without_RPBE": [0.7, 0.6, 0.5]}}}, "in_rev-vdW-DF2": {"apart": {"CH3N(CH3)CHC(CH3)O*": "C to 1 Ni (×2); O to 1 Si; N to 1 Ni", "CH3CO*": "C to 1 Ni; O to 1 Ni", "CH3N(CH)CH3*": "C to 1 Ni"}, "along_the_path": {"before": {"eV_against_the_top_on_the_structures_mesh": -0.74, "parting_C5–C7_Å": 1.47, "bonded": "O to 1 Ni; C to 1 Ni"}, "top": {"eV_against_the_top_on_the_structures_mesh": 0.0, "parting_C5–C7_Å": 1.81, "bonded": "C to 1 Ni; O to 1 Ni; C to 2 Ni"}, "after": {"eV_against_the_top_on_the_structures_mesh": -0.38, "parting_C5–C7_Å": 2.51, "bonded": "C to 1 Ni; O to 1 Ni; C to 2 Ni"}}, "at_the_top": {"bonds_to_the_slab_Å": {"C5–Ni(s)": [1.96], "O6–Ni(s)": [1.93], "C7–Ni(s)": [2.0, 2.17]}, "own_bonds_Å": {"C1–C5": 1.51, "C5–O6": 1.27, "C5–C7": 1.81, "C7–N9": 1.39, "N9–C10": 1.45, "N9–C14": 1.46}, "bader_charge_e": -0.33, "bader_charges_e": {"C1": 0.02, "C5": 0.69, "O6": -1.09, "C7": 0.16, "N9": -1.03, "C10": 0.33, "C14": 0.34}, "work_function_eV": {"clean": 4.95, "with_it": 3.89}, "d_band_centre_of_the_bonded_atoms_when_clean_eV": -1.43, "largest_move_of_a_slab_atom_Å": 0.51, "wavenumbers_cm-1": "380i 47 61 97 120 153 156 164 183 197 245 257 282 296 341 453 462 569 627 839 891 950 970 1030 1051 1063 1073 1114 1174 1306 1330 1336 1361 1387 1408 1411 1414 1423 1429 1433 1460 2853 2869 2932 2956 2972 2974 3000 3005 3025 3056", "structure_Å": "C1 0.00 0.00 2.93; H2 -0.02 0.56 3.88; H3 0.84 -0.71 2.94; H4 -0.94 -0.56 2.85; C5 0.06 0.95 1.76; O6 -0.91 1.77 1.66; C7 1.69 1.67 1.45; H8 1.34 2.71 1.51; N9 2.57 1.44 2.51; C10 3.40 0.25 2.58; H11 4.37 0.40 2.05; H12 3.60 0.00 3.63; H13 2.89 -0.60 2.10; C14 3.10 2.59 3.22; H15 3.38 2.30 4.24; H16 2.33 3.38 3.27; H17 3.99 3.00 2.71; Ni(s) 0.98 0.35 0.13; Ni(s) -1.51 2.66 0.06; Ni(s) 2.70 2.02 -0.43"}}, "run_times": ["a search for a fragment's poses with the learned potential PET-MAD (89 atoms): 963 s on 16 vCPUs (Intel Xeon).", "a search for a step's saddles with the learned potential PET-MAD (89 atoms): 1,080 s on 16 vCPUs (AMD EPYC).", "rev-vdW-DF2 search for a saddle and its ends in our DFT code, with the learned potential PET-MAD choosing the steps, 2 runs (89 atoms): 503 to 763 s each on 16 vCPUs (AMD EPYC).", "rev-vdW-DF2 relaxation of a slab in our DFT code (72 atoms): 23 s on 16 vCPUs (AMD EPYC).", "rev-vdW-DF2 single point on a slab in our DFT code, with a search for lower electronic states, 3 runs (72 to 89 atoms): 17 to 265 s each on 16 vCPUs (AMD EPYC).", "r²SCAN+rVV10 single point on a slab in our DFT code, with a search for lower electronic states, 2 runs (72 to 89 atoms): 100 to 225 s each on 16 vCPUs (AMD EPYC, Intel Xeon).", "optB88-vdW single point on a slab in our DFT code, with a search for lower electronic states, 2 runs (72 to 89 atoms): 37 to 81 s each on 16 vCPUs (AMD EPYC, Intel Xeon).", "RPBE single point on a slab in our DFT code, with a search for lower electronic states, 2 runs (72 to 89 atoms): 30 to 60 s each on 16 vCPUs (AMD EPYC, Intel Xeon).", "searches for saddles and their ends with a learned potential, and not DFT (89 atoms): 22 s on one shared H100.", "rev-vdW-DF2 force constants of an adsorbate by finite differences in our DFT code, 3 runs (89 atoms): 506 to 631 s each on 16 vCPUs (AMD EPYC)."]}